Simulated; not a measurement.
{"property": "XPS core-level shifts at a defect", "host": "bixbyite Sc₂O₃", "formula": "Sc2O3", "space_group": "Ia-3", "defect": "F on a site of O next to Zr on a site of Sc", "symbol": "F_O–Zr_Sc(0)", "charge": 0, "series": ["Core-level shifts of Zr in bixbyite Sc₂O₃", "Core-level shifts of F in bixbyite Sc₂O₃", "Core-level shifts of the host's atoms around a guest on a site of O next to Zr on a site of Sc in bixbyite Sc₂O₃"], "method": "Every value is calculated by DFT, and not measured, in the plane-wave PAW program VASP 6.6.1. The cell has 160 sites, on a lattice from r²SCAN in our DFT code, with one mean-value k-point, a cutoff of 410 eV and the PAW files F, O, Sc_sv and Zr_sv. The start is the lowest state of this charge in an earlier search of many sites, shapes and spins, in r²SCAN and HSE06. Its relaxation is in the meta-GGA r²SCAN, as a closed shell. That state's bonds, charges and core levels are used to choose at most three atoms, within 5.5 Å of the defect. On that structure, r²SCAN, the screened hybrid HSE06 and the GGA PBEsol give each one's binding energy as the difference of two total energies (ΔSCF), without and with a whole core hole. Its electron leaves the cell, the valence electrons relax, and the atoms and the other core electrons are held. The hole has no spin, and there is no spin–orbit coupling. Such an energy holds a constant of the PAW file, so only its shift is given, from a reference in the same supercell. Our own code aligns each cell with the perfect one by its far atoms' core levels, and takes out the potential of a charged defect's images, as Kumagai and Oba's point charges (Phys. Rev. B 89, 195205) in the crystal's calculated static permittivity. Bader charges are from critic2, with the smooth valence density summed in the whole density's basins, so they can differ from all-electron ones. The warm-ups start from neutral atoms' density, which in a charged cell draws a harmless warning from VASP's mixer (BRMIX).", "definitions": "A positive shift is to a higher binding energy. It's that between two peaks of one sample, with one Fermi level, in the limit of few defects. A defect that moves the Fermi level also moves all the peaks together, which isn't counted. A charged defect's own potential is counted, with no screening by free carriers or by a nearby defect of the other sign. The initial-state part is from the Kohn–Sham core level in the ground state, and the screening part is the rest, which is negative where the electrons screen the hole better than at the reference. The final state is the one that an SCF with a closed shell reached, and there are no satellites, widths or intensities. Few atoms lie beside a dilute defect, so a shift doesn't show that its peak could be seen. A small v is a vacancy.", "lab_check": "This method missed its lab check, whose mark was a mean miss of 25%. On 36 shifts of a host's atom with one or two known bonds changed, r²SCAN's mean miss was 0.63 eV, or 56% of the measured shifts' mean size (59% in HSE06 and 52% in PBEsol). Of the 34 that were measured at 0.3 eV or more, it gave 33 the right sign and 1 almost no shift, but it gave the smaller shift of Si–H in silicon the wrong sign. All are lines of O, C, Si, Ge or As, so no metal's line was checked, and none was measured at a lone defect in a bulk crystal. They are of the same bond at a surface, at an interface or in a film, where its strain, screening and charge differ. Our shift was too large in 13 of the 14 where our defect was charged (mostly O–H), and too small in 15 of the 22 where it was neutral. On 6 shifts between two forms of a guest, mostly in heavily doped or implanted samples, r²SCAN's mean miss was 2.55 eV (89%), with every sign right. Most of that miss is from two shifts in SiO₂ between forms of opposite charge, which it made about 2.5 times too large.", "known_error": "In our tests in r²SCAN, a cell about twice as large moved 35 shifts at 16 charged defects by a mean 0.02 eV (1.5% of their mean size) and at most 0.08, and 12 shifts at 6 neutral ones by a mean 0.04 eV (6%) and at most 0.15, at a deep defect in silicon. A cutoff of 600 eV with harder PAW files for the light elements moved 20 shifts by a mean 0.01 eV (0.7%). Like atoms' core levels in the perfect cells differ by up to 0.04 eV, and mostly by under 0.01, so a shift of under 0.1 eV means little. Searching 61 defects again, with three times the random moves, found a lower state at 7 of their 183 stable charges (4%).", "lines": [{"line": "Zr 3d", "atom": "Zr1", "which": "the defect's own Zr", "neighbours_in_r²SCAN": "5 O at 2.05 to 2.24 Å and 1 F at 2.64 Å", "Bader_charge_in_r²SCAN_e": 1.88, "against": "the line of Zr_Sc(+1) in the same crystal", "shift_eV": {"r²SCAN": -1.85, "HSE06": -2.16, "PBEsol": -1.55}, "agreement_between_methods": "The three methods agree on the sign. They span 0.61 eV, or 33% of their mean size.", "parts_in_r²SCAN_eV": {"initial_state": -1.13, "screening": -0.72}, "alignment_and_images_included_in_r²SCAN_eV": -0.18, "reference_sites_in_r²SCAN": [{"neighbours": "6 O at 2.07 to 2.15 Å", "Bader_charge_e": 2.61}]}, {"line": "F 1s", "atom": "F2", "which": "the defect's own F", "neighbours_in_r²SCAN": "3 Sc at 2.14 to 2.27 Å, 1 Zr at 2.64 Å and 4 O at 2.66 to 2.76 Å", "Bader_charge_in_r²SCAN_e": -0.84, "against": "the line of F_O(+1) in the same crystal", "shift_eV": {"r²SCAN": -0.68, "HSE06": -0.73, "PBEsol": -0.65}, "agreement_between_methods": "The three methods agree on the sign. They span 0.08 eV, or 12% of their mean size.", "parts_in_r²SCAN_eV": {"initial_state": -0.48, "screening": -0.2}, "alignment_and_images_included_in_r²SCAN_eV": -0.11, "reference_sites_in_r²SCAN": [{"neighbours": "4 Sc at 2.18 to 2.31 Å and 5 O at 2.69 to 2.75 Å", "Bader_charge_e": -0.84}]}, {"line": "O 1s", "atom": "O7", "which": "the O whose bonds the defect changes most, or one of several such, which is on or near a site of its own, 2.2 Å from the nearest part of the defect", "neighbours_in_r²SCAN": "3 Sc at 2.13 to 2.17 Å, 1 Zr at 2.15 Å and 1 F at 2.76 Å", "Bader_charge_in_r²SCAN_e": -1.4, "against": "the line of O in the perfect crystal", "shift_eV": {"r²SCAN": 0.34, "HSE06": 0.33, "PBEsol": 0.33}, "agreement_between_methods": "The three methods agree on the sign. They span 0.01 eV, or 3% of their mean size.", "parts_in_r²SCAN_eV": {"initial_state": 0.37, "screening": -0.03}, "alignment_and_images_included_in_r²SCAN_eV": 0.09, "reference_sites_in_r²SCAN": [{"neighbours": "4 Sc at 2.08 to 2.16 Å", "Bader_charge_e": -1.38}]}], "structure_in_r²SCAN": {"shape": "One Zr lies 0.40 Å from a 6-fold site of Sc, with 5 O at 2.05 to 2.24 Å and 1 F at 2.64 Å. One F lies on a 4-fold site of O, with 3 Sc at 2.14 to 2.27 Å, 1 Zr at 2.64 Å and 4 O at 2.66 to 2.76 Å. Those two atoms are 2.64 Å apart. The site of Sc that holds Zr is of kind 2 of 2, which has 6 O at 2.08 to 2.16 Å in the perfect crystal.", "largest_force_eV_per_Å": 0.03, "triplet_above_the_closed_shell_at_this_structure_and_k_point_eV": 0.7, "nearest_and_most_shifted_atoms": {"columns": "atom, x, y and z (Å from the defect's middle), Bader charge (e), and initial-state shift (eV; F 1s, O 1s, Sc 2p and Zr 3d) from its own site in the perfect crystal, or for one of the defect's own atoms from its reference", "rows": ["Zr1 0.950 -0.448 0.800 +1.88 -1.13", "F2 -0.950 0.448 -0.800 -0.84 -0.48", "O3 -0.486 -1.791 1.361 -1.38 +0.25", "O4 1.746 -1.822 -0.498 -1.39 +0.30", "O5 2.382 0.606 1.863 -1.36 +0.21", "Sc6 -1.818 -0.701 -2.379 +2.07 +0.21", "O7 -0.394 0.847 1.877 -1.40 +0.37", "Sc8 -1.770 1.903 0.591 +2.08 +0.34", "O9 1.836 0.838 -0.804 -1.40 +0.23", "Sc10 0.406 1.851 -1.959 +2.08 +0.33", "O11 -0.350 0.517 -3.393 -1.39 +0.14", "O12 -0.344 3.072 -0.414 -1.39 +0.16", "O13 -2.685 -1.687 -0.799 -1.38 +0.12", "O14 -3.045 0.870 -3.017 -1.38 +0.06", "O15 -3.025 2.745 -0.854 -1.38 +0.12", "O16 -3.121 0.551 1.453 -1.38 +0.17", "Sc17 3.042 -0.762 3.274 +1.94 -0.57", "Sc18 0.439 -2.982 2.893 +1.97 -0.44", "Sc19 3.104 -3.039 0.611 +2.00 -0.28", "O20 -2.686 3.229 1.818 -1.37 +0.26"]}, "references": {"F_O(+1)": "One F lies on a 4-fold site of O, with 4 Sc at 2.18 to 2.31 Å and 5 O at 2.69 to 2.75 Å.", "Zr_Sc(+1)": "One Zr lies on a 6-fold site of Sc, with 6 O at 2.07 to 2.15 Å. The site of Sc that holds Zr is of kind 2 of 2, which has 6 O at 2.08 to 2.16 Å in the perfect crystal."}, "primitive_cell_Å": ["4.9169 4.9169 4.9169", "4.9169 -4.9169 -4.9169", "-4.9169 4.9169 -4.9169"], "supercell_matrix": [[1, 2, 1], [-2, -1, -1], [-1, 0, 1]], "nearest_image_Å": 13.9}, "run_times": ["r²SCAN relaxation in VASP, with core levels and a triplet's single point, 3 runs (160 atoms): 628 to 1,554 s each on 16 vCPUs (AMD EPYC, Intel Xeon).", "r²SCAN relaxation of the perfect cell in VASP, with core levels (160 atoms): 527 s on 16 vCPUs (AMD EPYC).", "r²SCAN single point in VASP, and its Bader charges in critic2, 4 runs (160 atoms): 238 to 498 s each on 16 vCPUs (AMD EPYC, Intel Xeon).", "r²SCAN single points without a core hole and with each, in VASP, from a semilocal warm-up, 4 runs (160 atoms): 513 to 1,564 s each on 16 vCPUs (AMD EPYC, Intel Xeon).", "HSE06 single point without a core hole, in VASP, from a semilocal warm-up, 4 runs (160 atoms): 1,757 to 2,988 s each on 16 vCPUs (AMD EPYC, Intel Xeon).", "HSE06 single point with a core hole, in VASP, from a semilocal warm-up, 6 runs (160 atoms): 1,781 to 3,134 s each on 16 vCPUs (AMD EPYC, Intel Xeon).", "PBEsol single points without a core hole and with each, in VASP, from a semilocal warm-up, 4 runs (160 atoms): 275 to 698 s each on 16 vCPUs (AMD EPYC, Intel Xeon).", "PBEsol single point without a core hole, in VASP, from a semilocal warm-up (160 atoms): 157 s on 16 vCPUs (AMD EPYC)."]}